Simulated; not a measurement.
{"formula": "HgRhPuO6", "space_group": "P-31c", "property": "altermagnetism and spin splitting", "method": {"name": "r²SCAN", "program": "dft", "known_error": "Its classing of a given order agreed with a second analysis for all 137 antiferromagnets in our tests, so it is as sure as the calculated order and structure."}, "notes": ["The values leave out spin–orbit coupling.", "The remaining notes are on the crystal's structure and ground state.", "A partly filled 5f shell has several states in r²SCAN, and a calculation can end in one that is up to 0.1 eV per atom above the lowest, with another gap and another ranking of the magnetic orders.", "The moments on plutonium are the spins alone, without the orbital moment, which opposes the spin and is usually as large or larger. The real moments on plutonium, and their order, may be quite different, or they may vanish.", "r²SCAN puts the filled 5f levels of plutonium too high and the empty ones too low, so the real gap may be much wider than r²SCAN's, as it was by 1.5 to 2 eV in our tests of three dioxides.", "The ground state's two gaps alone don't show whether spin–orbit coupling has inverted the bands.", "With spin–orbit coupling a gap in r²SCAN is usually too narrow, unless the bands are inverted, so it needn't be nearer the real one than the gap without.", "r²SCAN can choose the wrong magnetic order, or give one to a crystal that really has none."], "structure": {"cell": {"a": 5.21, "c": 10.219}, "sites": [["Hg", "2b", 0, 0, 0], ["Rh", "2c", "1/3", "2/3", 0.25], ["Pu", "2d", "2/3", "1/3", 0.25], ["O", "12i", 0.0029, 0.3558, 0.1405]], "relaxed_in": "r²SCAN", "starting_structure": "a calculated one from the Alexandria database"}, "values": {"is_altermagnet": false, "largest_spin_moment_within_a_sphere_μB": 1.41}, "ground_state": {"method": "r²SCAN", "program": "dft", "energy_above_hull_meV_per_atom": 121, "magnetic_order": "antiferromagnetic"}, "notes_on_the_results": {"notes": ["In the calculated order, spins are parallel out to 5.21 Å, and opposed in all of the Pu–Pu pairs at 5.93 Å and in all at 7.89 Å. The real crystal's pattern can be another.", "It isn't an altermagnet, since an inversion takes one spin's atoms to the other's, which makes the two spins' bands the same at every k-point. None of the orders that were searched is one."]}}